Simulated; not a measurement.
{"material": "amorphous SiO₂/largely crystalline HfO₂ with an oxide layer of Mo", "family": "dipole layers between amorphous silica and largely crystalline hafnia", "design": {"dopant": "Mo", "codopant": null, "share": 50}, "added_cations_1e14_per_cm2": {"Mo": 7.26}, "method": "Learned potentials made this structure. NEP89 quenched the two films, and PET-MAD relaxed them, and then, with every mass set to 25 u, melted the middle of the stack at 5000 K, held it at 3200 K for 4.5 ps, cooled it to 1400 K in 9 ps and then to 100 K, and relaxed it. r²SCAN at 500 eV (PAW, Γ point, dipole correction) then relaxed it for up to 12 steps, towards 0.12 eV/Å. Atoms tagged 0 stayed where the potentials put them, and those tagged 2 moved as one body. The undoped stacks' and crystalline oxides' values were calculated beforehand in the DFT code, with the same PAW files. A threshold shift is the vacuum step of a blank, which is the same stack with a layer of HfO₂, less this stack's.", "check_against_measurements": "This method missed its check: for six elements, differences between mean shifts were 0.32 V off, where 0.25 was allowed and predicting no change gives 0.44. That supports a large change's direction, and not its size. The other quantities are unchecked. No measured shift was compared for Mo.", "limits": "There is no silicon channel, gate metal or fixed charge, and the layer was put at the interface by hand. The potentials have no explicit long-range electrostatics. PET-MAD's energies favour large dipoles more than r²SCAN's do, so it probably exaggerates differences between layers. The slab's free faces can set its gap. The melt's height is fixed by an assumed volume for each oxide, which the added thickness mostly repeats.", "note": "This is one small glass. Its step scatters from glass to glass by 0.6 to 1.2 V, depending on the layer, so only the mean of many is a prediction. A state's shares are as the DFT code divides it among the atoms, and another division would give other shares.", "zero_of_the_shifts": "The blank only adds HfO₂ to HfO₂, which should shift nothing, yet its vacuum step lies 0.26 ± 0.05 V from that of the stack with no layer, for an unknown cause. So the zero of these shifts is unsure by about that much, and those from the blank were mostly more negative than the measured ones. This layer's mean shift is negative from the blank and positive from the stack with no layer, so the calculation doesn't show which way it moves a threshold.", "threshold_shift_of_all_cells_V": {"mean": -0.252, "standard_error": 0.083, "cells": 124, "mean_from_the_stack_with_no_layer": 0.008}, "r2SCAN": {"vacuum_step_hafnia_less_silica_eV": -0.939, "slab_gap_eV": 1.9, "highest_filled_state_shares": {"O": 0.94, "Si": 0.0, "Hf": 0.06, "Mo": 0.0}, "lowest_empty_state_shares": {"O": 0.39, "Si": 0.0, "Hf": 0.02, "Mo": 0.6}, "threshold_shift_V": -0.669, "largest_force_left_eV_per_angstrom": 0.099, "dopants": {"Mo": {"effective_coordination_number": 4.05, "oxygen_bond_angstrom": 1.801, "share_of_its_oxygens_on_Si": 0.15, "share_of_its_oxygens_on_Hf": 0.56}}, "Si_O_Si_bridges": 45, "oxygens_on_one_Si": 6, "O_O_bonds": 0}, "structure_from_the_learned_potentials": {"cell_angstrom": [10.5, 10.5, 31.0], "elements": "O O O Si O Si O Si O O O Si Si O Si O Si O O Si O O O Si Si O O O Si Si O Si O Si O Si O Si O Si O O Si O Si O O O O Si O O O O O O O O O O Si O Si O Si O O O O O Si O Hf Hf O Hf O O O O O O Hf O Hf Hf O Hf O Hf O O O O O Hf Hf Hf O O Hf O Hf O O O O Hf Hf O O O Hf O O O Hf O O Hf O O O Hf O O O O O O Hf O Hf O O O Hf O O Hf O O Hf O O O Mo O O Mo Mo Mo O O O O Mo O O O O O O O O Mo O O O O O O O Mo O Mo", "tags": "11101001101000111110100100000011100101010110010010110101001111001000111022211212212212111122111211121212112121212212112221222121211121221212122111111111111111111111111111111111", "positions_angstrom": [[2.504, 5.952, 10.116], [3.552, 1.781, 11.726], [4.633, 0.216, 9.962], [3.048, 6.274, 8.614], [5.731, 5.929, 10.058], [3.704, 4.766, 6.149], [3.866, 1.414, 7.659], [3.45, 0.313, 11.062], [0.027, 8.25, 12.308], [5.513, 8.206, 5.534], [6.785, 4.702, 12.195], [8.765, 9.824, 6.467], [5.03, 0.634, 8.476], [2.208, 0.648, 5.71], [10.417, 6.782, 13.039], [3.518, 7.045, 12.351], [5.644, 7.255, 9.146], [8.277, 8.766, 11.464], [8.542, 1.648, 10.042], [8.962, 6.721, 6.658], [6.715, 2.365, 16.462], [8.94, 5.704, 7.938], [10.147, 10.12, 5.622], [2.609, 5.845, 11.73], [7.987, 1.631, 8.454], [7.657, 6.452, 5.688], [0.04, 3.918, 9.095], [5.44, 9.821, 7.585], [5.764, 9.775, 5.978], [8.961, 4.293, 8.734], [8.339, 6.182, 16.586], [6.718, 8.662, 11.511], [0.685, 1.507, 8.783], [3.611, 1.467, 6.059], [2.461, 5.691, 5.546], [8.186, 4.443, 12.977], [8.666, 0.412, 7.657], [9.364, 1.87, 11.459], [1.766, 6.825, 7.793], [0.91, 10.455, 9.177], [6.324, 6.992, 7.732], [7.85, 4.384, 9.918], [3.678, 3.225, 11.008], [6.371, 1.542, 8.526], [6.106, 6.777, 6.126], [9.561, 0.407, 12.177], [8.414, 3.063, 7.804], [5.112, 5.533, 5.723], [2.143, 10.466, 10.202], [1.471, 6.856, 6.184], [6.281, 8.468, 9.965], [10.267, 9.644, 9.993], [4.819, 0.511, 5.382], [3.295, 4.413, 12.041], [8.879, 8.308, 7.063], [5.204, 3.468, 10.462], [3.632, 4.993, 7.77], [3.628, 3.132, 5.736], [1.208, 5.951, 12.515], [0.382, 2.411, 11.193], [9.729, 9.425, 11.509], [6.1, 7.454, 12.462], [1.202, 9.896, 6.129], [1.726, 8.403, 5.649], [6.396, 4.587, 10.64], [1.096, 9.805, 7.733], [4.09, 7.516, 8.812], [7.354, 10.024, 5.65], [8.738, 2.996, 12.439], [2.536, 3.175, 9.827], [0.969, 2.78, 9.735], [10.402, 6.494, 5.916], [4.077, 9.409, 25.184], [9.334, 9.404, 25.196], [5.224, 0.656, 25.618], [5.659, 7.681, 20.33], [1.65, 4.397, 21.891], [0.298, 2.404, 23.799], [9.851, 9.412, 19.915], [5.55, 5.908, 23.799], [5.22, 4.158, 25.613], [4.215, 7.666, 21.726], [4.073, 5.905, 25.183], [8.08, 2.404, 23.613], [0.347, 7.583, 20.087], [1.415, 0.656, 24.081], [9.547, 0.548, 21.79], [3.13, 9.45, 21.495], [1.971, 1.222, 18.722], [0.414, 4.355, 20.338], [0.301, 9.405, 23.8], [8.075, 5.907, 23.612], [6.92, 3.987, 21.732], [0.82, 3.631, 18.453], [4.492, 9.416, 19.792], [1.41, 7.654, 24.077], [8.335, 5.937, 21.528], [0.558, 0.528, 20.197], [6.944, 7.756, 21.953], [2.784, 0.66, 25.556], [5.675, 0.611, 20.409], [10.477, 7.65, 25.611], [2.924, 6.011, 21.46], [5.22, 7.656, 25.614], [0.22, 7.346, 17.843], [7.031, 0.64, 21.903], [8.038, 0.656, 25.574], [4.361, 5.779, 17.64], [4.075, 2.405, 25.186], [7.661, 2.127, 19.84], [2.823, 5.902, 23.594], [4.048, 2.102, 17.211], [1.411, 4.154, 24.078], [2.829, 9.416, 23.596], [3.181, 7.534, 17.597], [5.555, 9.409, 23.804], [8.64, 2.332, 21.626], [9.423, 4.218, 21.813], [2.78, 4.157, 25.552], [9.332, 2.401, 25.195], [0.295, 5.903, 23.795], [9.472, 7.641, 21.672], [8.035, 7.656, 25.569], [6.665, 4.156, 24.095], [10.477, 4.153, 25.613], [9.635, 5.892, 19.918], [2.828, 2.403, 23.595], [7.04, 9.332, 19.888], [2.781, 7.658, 25.546], [1.632, 0.334, 21.795], [8.422, 9.393, 21.498], [8.444, 8.784, 17.5], [9.329, 5.902, 25.194], [4.388, 6.013, 19.756], [8.034, 4.155, 25.569], [8.084, 9.413, 23.613], [7.097, 4.582, 16.303], [10.481, 0.653, 25.616], [1.626, 7.692, 21.84], [6.67, 0.657, 24.098], [1.413, 2.315, 16.105], [5.554, 2.406, 23.805], [6.665, 7.657, 24.096], [4.4, 4.527, 21.644], [5.806, 4.459, 18.407], [3.368, 9.739, 12.287], [5.204, 1.089, 16.349], [6.828, 5.933, 20.214], [3.061, 4.37, 17.419], [10.092, 6.535, 16.394], [7.921, 2.049, 18.04], [4.553, 8.456, 12.957], [5.157, 2.595, 20.075], [1.901, 9.169, 19.644], [5.919, 7.692, 18.108], [0.349, 5.051, 16.297], [6.853, 9.211, 17.764], [1.498, 9.577, 16.858], [6.381, 0.647, 18.272], [4.144, 10.108, 17.146], [10.309, 2.385, 20.341], [10.411, 7.182, 14.643], [9.239, 1.027, 17.774], [9.172, 5.754, 12.75], [1.689, 5.998, 19.87], [5.596, 4.308, 20.363], [4.76, 1.186, 14.744], [6.435, 9.924, 16.158], [5.847, 9.8, 12.284], [4.472, 8.501, 14.624], [4.348, 0.462, 21.788], [7.851, 4.302, 14.54], [8.468, 3.688, 17.703], [2.08, 2.744, 17.579], [5.456, 5.564, 16.03], [2.763, 9.239, 17.896]]}, "structure_after_r2SCAN": {"cell_angstrom": [10.5, 10.5, 31.0], "elements": "O O O Si O Si O Si O O O Si Si O Si O Si O O Si O O O Si Si O O O Si Si O Si O Si O Si O Si O Si O O Si O Si O O O O Si O O O O O O O O O O Si O Si O Si O O O O O Si O Hf Hf O Hf O O O O O O Hf O Hf Hf O Hf O Hf O O O O O Hf Hf Hf O O Hf O Hf O O O O Hf Hf O O O Hf O O O Hf O O Hf O O O Hf O O O O O O Hf O Hf O O O Hf O O Hf O O Hf O O O Mo O O Mo Mo Mo O O O O Mo O O O O O O O O Mo O O O O O O O Mo O Mo", "tags": "11101001101000111110100100000011100101010110010010110101001111001000111022211212212212111122111211121212112121212212112221222121211121221212122111111111111111111111111111111111", "positions_angstrom": [[2.51, 5.932, 10.106], [3.555, 1.768, 11.724], [4.624, 0.204, 9.952], [3.048, 6.274, 8.614], [5.718, 5.917, 10.059], [3.704, 4.766, 6.149], [3.866, 1.414, 7.659], [3.46, 0.297, 11.07], [0.05, 8.231, 12.252], [5.513, 8.206, 5.534], [6.792, 4.692, 12.196], [8.765, 9.824, 6.467], [5.03, 0.634, 8.476], [2.208, 0.648, 5.71], [10.427, 6.76, 12.959], [3.528, 7.015, 12.336], [5.643, 7.241, 9.144], [8.284, 8.769, 11.463], [8.559, 1.624, 10.023], [8.962, 6.721, 6.658], [7.086, 2.178, 16.269], [8.94, 5.704, 7.938], [10.147, 10.12, 5.622], [2.628, 5.818, 11.714], [7.987, 1.631, 8.454], [7.657, 6.452, 5.688], [0.04, 3.918, 9.095], [5.44, 9.821, 7.585], [5.764, 9.775, 5.978], [8.961, 4.293, 8.734], [8.584, 5.979, 16.66], [6.724, 8.673, 11.493], [0.722, 1.507, 8.767], [3.611, 1.467, 6.059], [2.461, 5.691, 5.546], [8.233, 4.441, 12.904], [8.666, 0.412, 7.657], [9.388, 1.846, 11.429], [1.766, 6.825, 7.793], [0.927, 10.455, 9.175], [6.324, 6.992, 7.732], [7.845, 4.385, 9.912], [3.691, 3.206, 11.001], [6.371, 1.542, 8.526], [6.106, 6.777, 6.126], [9.578, 0.394, 12.163], [8.414, 3.063, 7.804], [5.112, 5.533, 5.723], [2.144, 10.436, 10.221], [1.471, 6.856, 6.184], [6.299, 8.45, 9.95], [10.265, 9.653, 9.971], [4.819, 0.511, 5.382], [3.315, 4.393, 12.036], [8.879, 8.308, 7.063], [5.215, 3.449, 10.462], [3.632, 4.993, 7.77], [3.628, 3.132, 5.736], [1.218, 5.915, 12.475], [0.408, 2.378, 11.171], [9.738, 9.417, 11.486], [6.132, 7.475, 12.467], [1.202, 9.896, 6.129], [1.726, 8.403, 5.649], [6.394, 4.577, 10.641], [1.096, 9.805, 7.733], [4.09, 7.516, 8.812], [7.354, 10.024, 5.65], [8.743, 2.992, 12.352], [2.55, 3.173, 9.82], [0.984, 2.78, 9.719], [10.402, 6.494, 5.916], [4.392, 9.199, 24.944], [9.648, 9.194, 24.956], [5.538, 0.446, 25.378], [5.973, 7.478, 20.092], [1.968, 4.187, 21.647], [0.612, 2.194, 23.56], [10.164, 9.21, 19.694], [5.864, 5.698, 23.559], [5.534, 3.949, 25.373], [4.532, 7.463, 21.479], [4.388, 5.696, 24.943], [8.394, 2.194, 23.373], [0.673, 7.388, 19.882], [1.73, 0.446, 23.842], [9.876, 0.34, 21.566], [3.463, 9.267, 21.272], [2.341, 0.973, 18.486], [0.73, 4.152, 20.103], [0.615, 9.196, 23.561], [8.39, 5.698, 23.372], [7.23, 3.768, 21.488], [1.16, 3.392, 18.232], [4.813, 9.228, 19.555], [1.724, 7.445, 23.838], [8.66, 5.737, 21.29], [0.878, 0.319, 19.966], [7.261, 7.558, 21.7], [3.098, 0.451, 25.317], [5.999, 0.441, 20.162], [10.792, 7.44, 25.371], [3.241, 5.8, 21.231], [5.534, 7.446, 25.375], [0.545, 7.232, 17.685], [7.351, 0.429, 21.659], [8.352, 0.446, 25.335], [4.609, 5.601, 17.424], [4.389, 2.196, 24.946], [7.975, 1.883, 19.622], [3.137, 5.692, 23.354], [4.386, 1.904, 16.923], [1.726, 3.944, 23.839], [3.143, 9.207, 23.356], [3.493, 7.381, 17.429], [5.87, 9.199, 23.564], [8.973, 2.116, 21.402], [9.74, 4.012, 21.57], [3.095, 3.947, 25.312], [9.646, 2.192, 24.956], [0.609, 5.693, 23.556], [9.789, 7.438, 21.454], [8.349, 7.447, 25.329], [6.98, 3.947, 23.855], [10.791, 3.943, 25.374], [9.959, 5.698, 19.688], [3.142, 2.194, 23.355], [7.365, 9.121, 19.62], [3.095, 7.448, 25.307], [1.956, 0.138, 21.559], [8.737, 9.191, 21.262], [8.754, 8.56, 17.221], [9.644, 5.692, 24.955], [4.716, 5.788, 19.539], [8.348, 3.945, 25.329], [8.398, 9.204, 23.373], [7.326, 4.425, 16.267], [10.796, 0.443, 25.376], [1.948, 7.478, 21.612], [6.984, 0.447, 23.858], [1.743, 2.098, 15.88], [5.868, 2.196, 23.565], [6.979, 7.447, 23.856], [4.711, 4.301, 21.412], [6.12, 4.296, 18.151], [3.395, 9.729, 12.301], [5.587, 0.903, 16.128], [7.142, 5.718, 19.982], [3.382, 4.135, 17.202], [10.289, 6.411, 16.308], [8.302, 1.822, 17.832], [4.556, 8.422, 12.95], [5.474, 2.409, 19.78], [2.222, 8.986, 19.438], [6.237, 7.471, 17.876], [0.604, 4.963, 16.122], [7.165, 8.986, 17.521], [1.875, 9.421, 16.611], [6.753, 0.43, 18.012], [4.519, 9.937, 16.978], [10.628, 2.175, 20.103], [10.422, 7.119, 14.568], [9.639, 0.82, 17.58], [9.181, 5.764, 12.615], [2.018, 5.789, 19.627], [5.913, 4.116, 20.136], [5.177, 1.006, 14.516], [6.743, 9.696, 15.909], [5.842, 9.804, 12.228], [4.471, 8.45, 14.618], [4.681, 0.282, 21.54], [8.06, 4.279, 14.479], [8.837, 3.464, 17.539], [2.417, 2.51, 17.351], [5.716, 5.418, 15.838], [3.102, 9.101, 17.698]]}, "run_times": ["melt and quench of 2 cells with the learned potential PET-MAD, 64 runs (176 atoms): 2,245 to 7,920 s each on 4 vCPUs (AMD EPYC, Intel Xeon).", "r²SCAN relaxation, 128 runs (176 atoms): 134 to 1,519 s each on 16 vCPUs (AMD EPYC, Intel Xeon).", "HSE06 single point, 4 runs (176 atoms): 613 to 1,022 s each on 16 vCPUs (AMD EPYC, Intel Xeon)."]}